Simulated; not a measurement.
{"formula": "MoMnCo", "space_group": "Imma", "property": "relaxed structure and formation energy", "method": {"name": "r²SCAN", "program": "dft", "known_error": "On magnetic metals in our tests, it missed measured formation enthalpies by 0.08 eV per atom and volumes by 2% on average. Its competing phases and elements may have used any of our builds. Put on one zero, their energies agreed within 0.13 meV per atom in nine of ten, but about one magnetic run in fifty ended in another state."}, "notes": ["A learned potential took the relaxation's first steps, and DFT finished it. No distortion of lower symmetry was looked for, except any that an order of spins or orbitals brings, so the crystal may be unstable against one.", "The hull is built from a list of measured and predicted phases of these elements, in the same method. Most of those were relaxed by a learned potential and then loosely by DFT, which in a few left the potential's cell as it was.", "In our tests the cohesive energies of 22 transition metals missed by 0.4 eV per atom on average, and a compound carries its elements' errors in proportion.", "The states at the Fermi level are averaged over about 0.1 eV.", "The formation energy is relative to bcc Mo, antiferromagnetic δ-Mn (lower in r²SCAN than its usual form) and ferromagnetic fcc Co (lower in r²SCAN than its usual form).", "Our list of phases has no other structure of this formula, so none was compared.", "r²SCAN puts the magnetic metals Cr, Fe and Co too low in energy beside many of their compounds, so one that has been made can seem unstable, most of all where that element is among its competing phases. In our tests, the formation energies of CoSb, Co₂P, Zr₂Co, HfCo₂, FeGe, FeSi and Cr₃Si lay about 0.1 to 0.2 eV per atom above measured ones, but those of Pt's alloys with Cr or Fe (CrPt₃, FePt, FePt₃ and Fe₃Pt) lay about as far below.", "r²SCAN can give a metal moments that are too large, or that the real one lacks, and can choose the wrong order."], "structure": {"cell": {"a": 4.69, "b": 4.795, "c": 6.69}, "sites": [["Mo", "4e", 0, 0.25, 0.6283], ["Mn", "4c", 0.25, 0.25, 0.25], ["Co", "4a", 0, 0, 0]], "relaxed_in": "r²SCAN", "before_relaxation": {"source": "a calculated one from the Alexandria database", "space_group": "Imma", "cell": {"a": 4.626, "b": 4.757, "c": 6.7}, "sites": [["Mo", "4e", 0, 0.25, 0.6269], ["Mn", "4c", 0.25, 0.25, 0.25], ["Co", "4a", 0, 0, 0]]}}, "values": {"formation_energy_eV_per_atom": 0.074, "energy_above_hull_meV_per_atom": 199, "cohesive_energy_eV_per_atom": 4.46, "band_gap_eV": 0.0, "states_at_fermi_level_per_eV_per_atom": 0.58, "unenhanced_sommerfeld_coefficient_mJ_per_K2_per_mol_of_atoms": 1.38, "density_g_per_cm3": 9.26, "volume_Å3_per_atom": 12.54, "magnetic_order": "antiferromagnetic", "kind_of_order_is_decided_in_this_method": true, "net_moment_μB_per_formula_unit": 0.0, "dimensions_of_bonding": 3, "is_polar": false, "nearest_neighbours_Å": {"Mn–Mn": 2.34, "Mn–Co": 2.37, "Mo–Co": 2.76}, "neighbours": {"Mo": "6 Co (2 at 2.76 and 4 at 2.77 Å), 6 Mn at 2.79 Å and 4 Mo (2 at 2.85 and 2 at 2.95 Å)", "Mn": "2 Mn at 2.34 Å, 4 Co at 2.37 Å and 6 Mo at 2.79 Å [icosahedron]", "Co": "4 Mn at 2.37 Å, 2 Co at 2.40 Å and 6 Mo (2 at 2.76 and 4 at 2.77 Å) [icosahedron]"}, "lowest_mixture_of_other_formulas": [{"formula": "MnCo2", "space_group": "Cmmm", "share_of_atoms": 0.333, "formation_energy_eV_per_atom": -0.151, "structure_is_from": "our own calculations"}, {"formula": "Mn2Co", "space_group": "I4/mmm", "share_of_atoms": 0.333, "formation_energy_eV_per_atom": -0.227, "structure_is_from": "our own calculations"}, {"formula": "Mo", "share_of_atoms": 0.333}], "energy_above_that_mixture_meV_per_atom": 199}, "run_times": {"relaxation_and_ground_state": ["The learned potential PET-OMat, first guess at the structure, which DFT may not use (6 atoms): 9 s on 4 vCPUs (AMD EPYC).", "r²SCAN single point, 12 runs (6 atoms): from 8 s (576 k-points, light settings) to 55 s (576 k-points, spin-polarised, light settings) on 4 vCPUs (AMD EPYC), summing to 4.2 min.", "r²SCAN single point, 16 runs (spin-polarised): from 15 s to 31 s (both of those: 12 atoms, 288 k-points, light settings) on 16 vCPUs (AMD EPYC), summing to 5.2 min.", "r²SCAN relaxation, 3 runs (spin-polarised): from 13 s (6 atoms, 8×8×8 k-mesh, 9 steps) to 51 s (12 atoms, 240 k-points, 8 steps) on 16 vCPUs (AMD EPYC), summing to 81 s.", "r²SCAN single point with band energies (6 atoms, 1,152 k-points, bands at 744 k-points, spin-polarised): 22 s on 16 vCPUs (AMD EPYC).", "Together these used 2.1 vCPU-hours."]}}